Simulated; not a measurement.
{"formula": "Rb2MnIr3O12", "space_group": "R-3m", "property": "Mössbauer parameters", "of": {"nucleus": "193Ir"}, "method": {"name": "r²SCAN", "program": "dft", "known_error": "These runs use the DFT code's usual PAW data, as the ground state did."}, "notes": ["The hyperfine field rests on the calculated magnetic order, leaves out its orbital and dipolar parts, which can be as large, and isn't given as a value. It has hardly been tested at this nucleus, and may be several times off.", "Spin–orbit coupling is left out, which can move the gradients at and beside Ir. In our tests it moved some heavy elements' by next to nothing, and Bi's in Bi₂Se₃ by over half.", "The gradients are those of the magnetic state, whose order, uneven filling of the orbitals or slight distortion can give a site a gradient or an asymmetry that the structure's symmetry forbids.", "The gradient at Ir depends on how its open d shell is filled, which spin–orbit coupling, left out here, can change. In our tests on four salts of Fe with nearly degenerate d orbitals, the splittings were mostly 1.6 to 3 times too large.", "The remaining notes are on the crystal's structure and ground state.", "Without a U, r²SCAN can turn an insulating oxide or halide with moments into a metal.", "The magnetic orders were compared without spin–orbit coupling, which is strong on Ir, and can change which is lowest.", "r²SCAN can give a metal moments that are too large, or that the real one lacks, and can choose the wrong order."], "values": {"sites": {"Ir": {"isomer_shift_mm_per_s": 0.64, "quadrupole_splitting_mm_per_s": -2.71, "Vzz_1e21_V_per_m2": -17.5, "asymmetry": 0.07, "Vzz_axis": "at 30° to its shortest bond (to O)", "contact_hyperfine_field_T": null}}}, "structure": {"cell": {"a": 7.104, "c": 17.117}, "sites": [["Rb", "6c", 0, 0, 0.37], ["Mn", "3a", 0, 0, 0], ["Ir", "9d", 0.5, 0, 0.5], ["O", "18h", 0.1246, 0.8754, 0.9386], ["O", "18h", 0.1304, 0.8696, 0.1935]], "relaxed_in": "r²SCAN", "starting_structure": "a calculated one from the Alexandria database"}, "ground_state": {"method": "r²SCAN", "program": "dft", "energy_above_hull_meV_per_atom": 33, "magnetic_order": "ferrimagnetic"}, "notes_on_the_results": {"notes": ["The parameters are for atoms at rest. Velocities are for the γ ray of 73 keV. The splitting has the sign of eQVzz, for the ground level's tabulated quadrupole moment Q of +751 mb (Stone, IAEA, INDC(NDS)-0833, 2021).", "At Ir the calculation gives a contact hyperfine field of −39.8 T, counted as positive along the crystal's net spin moment.", "By Löwdin's projections in the DFT code, Ir's d orbitals hold 6.60 electrons, and dxy + dx²−y² − (dxz + dyz)/2 − dz² is −0.08, with z along the axis of Vzz. These counts move charge from anions to cations, so they compare only between sites with like neighbours, and to about 0.03 electron. A positive imbalance makes Vzz more positive, but uneven p orbitals, which aren't counted, often outweigh it.", "The isomer shift is against Ir metal, from the density at the nucleus by a straight line that is fitted to the measured shifts of 7 sites. So few sites make the known error itself unsure, and five of them are complex ions, which we calculated in salts of our own choice."]}, "run_times": {"this_property": ["r²SCAN single point with electric field gradients (18 atoms, 9×9×9 k-mesh, spin-polarised): 39 s on 16 vCPUs (Intel Xeon).", "r²SCAN single point with electric field gradients on a coarser k-mesh as a check (18 atoms, 7×7×7 k-mesh, spin-polarised): 3.2 min on 4 vCPUs (Intel Xeon).", "r²SCAN single point (18 atoms, 7×7×7 k-mesh, spin-polarised): 36 s on 16 vCPUs (Intel Xeon).", "Together these used 33 vCPU-minutes."]}}